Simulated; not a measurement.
{"material": "amorphous Sn₆₅Hf₂₈Zn₇ oxide", "family": "amorphous oxide semiconductors", "design": {"base": "Sn", "second": "Zn", "second_percent": 7, "third": "Hf", "third_percent": 28, "fourth": null, "fourth_percent": 0}, "nominal_atomic_percent": {"Hf": 9.56, "O": 65.87, "Sn": 22.18, "Zn": 2.39}, "method": "One cell of this glass, which learned potentials quenched from the melt and DFT then relaxed. One cell's values scatter about the glass's. Springs kept the hot anions from pairing. So fast a quench leaves more disorder than a real glass has, and the composition may really crystallise or unmix. VASP then calculated the cells in r²SCAN+rVV10 at one k-point, without spin. A cell counts as relaxed if no force is over 0.15 eV/Å. A learned potential proposes how the ions follow a strain or a field, and directions in which it slides are pinned. That can leave one cell's modulus a fifth too high. The moduli are Voigt's averages, an upper bound. Neighbours are counted within 1.32 times the cation's usual distance to its three nearest anions, and their means are over the cations. The mean bond length averages each kind of bond's median. The formation energy is from the elements' crystals and molecules, whose runs had their own cutoff and k-meshes, with no correction. The electrons' responses are plain r²SCAN's. ε∞ is from our DFT code, by perturbation theory on a 3×3×3 mesh, with the cells as VASP had relaxed them. The ions' part of κ is VASP's, with Born charges from a finite field at one k-point. The spectrum is VASP's, of independent electrons on a 3×3×3 mesh, with the empty bands raised by HSE06's shift. Tauc's line is fitted where α is 30,000 to 200,000 per cm, and no gap is given where it ends well below the cells' lowest transitions. The index is at 633 nm, from our DFT code's ε∞, with that spectrum's dispersion.", "check_against_measurements": {"summary": "Against measurements on dense films and bulk glasses of oxides and oxynitrides, this method's mean error, and its root-mean-square error in a change, were: density 1% low and 5% (45 cases); Young's modulus 18% low and 21% (29 cases); index 1% high and 3% (34 cases); dielectric constant κ 3% low and 37% (76 cases); Tauc gap 13% low and 23% (31 cases, and 1 with no value). Over amorphous materials of all sorts, they were 1% high and 2% for 50 bond lengths, and 1% high and 13% for 53 coordination numbers. No formation energy or thermal conductivity was compared. Those cases had ε∞ from VASP's finite field at one k-point, so the index and κ with our DFT code's ε∞ haven't been compared with measurements.", "properties": {"density": {"bar": "met", "least_change_taken_as_resolved": "12%"}, "Young's modulus": {"bar": "missed, with an error in a change of 21% (23% among films), against a bar of 11% and 64% for predicting no change", "least_change_taken_as_resolved": "26%"}, "refractive index": {"bar": "missed, with an error in a change of 4.1% among films, against a bar of 3.5% and 19% for predicting no change", "least_change_taken_as_resolved": "7%"}, "dielectric constant κ": {"bar": "missed, with an error in a change of 37% (45% among films), against a bar of 15% and 90% for predicting no change", "least_change_taken_as_resolved": "57%"}, "mean bond length": {"bar": "missed, with an error in a change of 2.7% among films, against a bar of 2% and 22% for predicting no change", "least_change_taken_as_resolved": "4%"}, "mean coordination number": {"bar": "missed, with an error in a change of 13% (15% among films), against a bar of 10% and 69% for predicting no change", "least_change_taken_as_resolved": "17%"}}}, "atoms_in_the_cell": {"Hf": 10, "O": 66, "Sn": 22, "Zn": 2}, "density_g_per_cm3": 7.174, "youngs_modulus_gpa": 125.243, "mean_coordination": 5.824, "mean_bond_length_angstrom": 2.067, "formation_energy_ev_per_atom": -2.309, "static_dielectric_constant": 15.328, "refractive_index": 2.083, "bulk_modulus_gpa": 118.735, "shear_modulus_gpa": 47.29, "electronic_dielectric_constant": 4.181, "hse06_gap_between_levels_at_gamma_ev": 3.127, "failures": [], "structure_from_the_learned_potential": {"cubic_cell_side_angstrom": 10.892, "positions_angstrom": {"Hf": [[10.707, 0.965, 2.485], [9.636, 7.359, 6.02], [3.479, 8.528, 2.49], [0.13, 1.28, 6.412], [3.962, 1.208, 7.177], [10.348, 3.851, 3.874], [10.448, 1.631, 9.88], [7.598, 1.22, 0.391], [4.315, 0.083, 10.725], [0.716, 6.497, 9.162]], "O": [[3.545, 2.244, 3.249], [7.383, 0.263, 2.224], [10.667, 10.279, 1.092], [5.259, 9.19, 10.323], [4.157, 10.516, 8.401], [5.927, 1.574, 6.753], [9.587, 1.677, 0.799], [0.567, 10.218, 6.596], [9.512, 10.434, 3.493], [7.168, 8.427, 1.963], [10.469, 5.674, 2.856], [4.864, 8.133, 3.994], [1.261, 2.707, 10.401], [1.83, 0.702, 2.026], [4.508, 7.29, 1.159], [6.57, 4.39, 9.281], [10.497, 8.109, 9.863], [5.759, 5.407, 6.553], [6.687, 2.495, 4.132], [2.556, 6.704, 2.72], [3.966, 2.051, 0.496], [5.922, 1.272, 10.138], [9.77, 7.791, 1.739], [4.133, 2.593, 8.689], [10.411, 2.493, 8.081], [4.047, 3.034, 5.814], [7.733, 3.331, 6.967], [0.525, 7.218, 7.282], [0.502, 2.934, 2.355], [3.34, 8.068, 6.7], [1.432, 4.231, 4.686], [1.38, 6.067, 0.249], [1.855, 5.095, 7.836], [8.926, 8.725, 7.202], [8.466, 7.583, 4.457], [8.251, 4.676, 3.558], [5.064, 4.586, 1.135], [2.668, 4.337, 2.182], [6.763, 10.296, 4.818], [9.296, 2.147, 3.438], [8.892, 0.797, 6.167], [1.947, 1.9, 7.395], [3.294, 5.84, 5.259], [10.208, 3.039, 5.724], [3.279, 0.001, 5.696], [5.319, 4.721, 4.009], [0.741, 7.582, 4.892], [8.439, 1.81, 9.472], [2.282, 9.517, 3.835], [8.152, 10.057, 10.829], [1.788, 8.596, 1.237], [4.463, 10.198, 1.85], [8.399, 6.042, 7.182], [10.266, 5.09, 8.938], [2.378, 0.02, 10.368], [0.816, 1.152, 4.482], [5.087, 6.783, 9.384], [2.296, 8.162, 9.341], [7.646, 7.515, 9.629], [7.367, 10.388, 8.234], [10.529, 10.64, 9.262], [7.222, 5.932, 1.422], [5.913, 7.981, 7.11], [6.909, 2.928, 1.033], [10.288, 5.415, 5.687], [3.398, 4.521, 10.127]], "Sn": [[0.739, 6.996, 1.961], [1.405, 5.852, 5.939], [7.985, 0.878, 4.241], [3.353, 5.677, 0.876], [2.67, 0.621, 3.894], [1.036, 9.496, 10.467], [6.022, 3.493, 5.763], [4.198, 8.492, 8.632], [3.353, 4.064, 4.143], [6.701, 6.122, 8.284], [7.665, 1.387, 7.697], [1.862, 9.079, 5.776], [8.539, 6.543, 2.794], [8.848, 9.215, 9.133], [8.855, 9.582, 1.77], [2.282, 2.568, 1.378], [6.281, 7.555, 0.256], [6.565, 4.155, 2.507], [2.31, 3.401, 8.78], [5.239, 3.369, 10.358], [4.854, 7.019, 5.633], [9.519, 4.253, 7.273]], "Zn": [[7.15, 9.452, 6.495], [6.07, 9.657, 3.126]]}}, "structure_relaxed_by_dft": {"cubic_cell_side_angstrom": 10.892, "positions_angstrom": {"Hf": [[10.707, 0.953, 2.506], [9.631, 7.352, 6.004], [3.493, 8.536, 2.479], [0.123, 1.266, 6.438], [3.949, 1.22, 7.168], [10.338, 3.849, 3.885], [10.45, 1.616, 9.914], [7.602, 1.218, 0.405], [4.31, 0.096, 10.683], [0.751, 6.528, 9.161]], "O": [[3.535, 2.225, 3.279], [7.372, 0.264, 2.235], [10.664, 10.303, 1.069], [5.274, 9.2, 10.307], [4.156, 10.534, 8.42], [5.916, 1.59, 6.781], [9.578, 1.686, 0.828], [0.557, 10.2, 6.6], [9.505, 10.428, 3.497], [7.168, 8.426, 1.953], [10.458, 5.648, 2.822], [4.887, 8.113, 3.971], [1.257, 2.707, 10.419], [1.827, 0.677, 2.052], [4.506, 7.3, 1.136], [6.557, 4.385, 9.265], [10.503, 8.111, 9.839], [5.768, 5.413, 6.541], [6.677, 2.493, 4.145], [2.576, 6.697, 2.711], [3.972, 2.042, 0.506], [5.934, 1.278, 10.13], [9.785, 7.802, 1.744], [4.108, 2.571, 8.717], [10.417, 2.498, 8.114], [4.045, 3.05, 5.83], [7.744, 3.332, 6.968], [0.575, 7.257, 7.243], [0.51, 2.918, 2.384], [3.357, 8.084, 6.692], [1.429, 4.235, 4.671], [1.372, 6.094, 0.253], [1.864, 5.094, 7.822], [8.925, 8.718, 7.192], [8.455, 7.565, 4.444], [8.24, 4.679, 3.563], [5.067, 4.6, 1.114], [2.684, 4.326, 2.178], [6.746, 10.295, 4.823], [9.298, 2.141, 3.47], [8.888, 0.798, 6.192], [1.938, 1.906, 7.396], [3.294, 5.85, 5.256], [10.23, 3.034, 5.741], [3.273, 10.885, 5.717], [5.313, 4.727, 3.993], [0.71, 7.555, 4.829], [8.448, 1.809, 9.492], [2.299, 9.482, 3.854], [8.149, 10.06, 10.827], [1.781, 8.608, 1.251], [4.461, 10.197, 1.816], [8.409, 6.042, 7.185], [10.295, 5.128, 8.913], [2.354, 0.047, 10.367], [0.813, 1.132, 4.506], [5.085, 6.78, 9.37], [2.311, 8.165, 9.34], [7.655, 7.513, 9.626], [7.361, 10.39, 8.239], [10.517, 10.646, 9.231], [7.232, 5.932, 1.406], [5.919, 7.982, 7.11], [6.904, 2.931, 1.041], [10.284, 5.408, 5.683], [3.382, 4.534, 10.117]], "Sn": [[0.746, 6.999, 1.994], [1.405, 5.837, 5.929], [7.971, 0.879, 4.256], [3.35, 5.679, 0.876], [2.665, 0.594, 3.916], [1.037, 9.502, 10.47], [6.026, 3.498, 5.768], [4.214, 8.5, 8.62], [3.353, 4.062, 4.142], [6.707, 6.125, 8.279], [7.657, 1.394, 7.72], [1.823, 9.029, 5.785], [8.549, 6.54, 2.773], [8.847, 9.219, 9.124], [8.855, 9.585, 1.769], [2.286, 2.548, 1.4], [6.287, 7.566, 0.248], [6.559, 4.176, 2.493], [2.292, 3.404, 8.792], [5.238, 3.365, 10.356], [4.856, 7.028, 5.628], [9.533, 4.246, 7.278]], "Zn": [[7.154, 9.463, 6.495], [6.069, 9.672, 3.111]]}}, "run_times": ["r²SCAN response to a field in our DFT code, 4 runs (99 to 100 atoms): 32 to 38 s each on one H100."]}